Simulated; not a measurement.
{"formula": "La2HfPd9", "space_group": "P4/mmm", "property": "electric field gradients and quadrupole couplings", "method": {"name": "r²SCAN", "program": "dft", "known_error": "In our tests on 74 crystals, 83 quadrupole couplings of various elements lay typically 10% from the measured ones, and within 25% four times in five, though small ones can be far off."}, "notes": ["Spin–orbit coupling is left out, which can move the gradients at and beside Hf. In our tests it moved some heavy elements' by next to nothing, and Bi's in Bi₂Se₃ by over half."], "caution": "Some of these results are doubtful; see the notes after them.", "structure": {"cell": {"a": 4.126, "c": 12.395}, "sites": [["La", "2g", 0, 0, 0.3297], ["Hf", "1a", 0, 0, 0], ["Pd", "1c", 0.5, 0.5, 0], ["Pd", "2e", 0, 0.5, 0.5], ["Pd", "2h", 0.5, 0.5, 0.3256], ["Pd", "4i", 0, 0.5, 0.1513]], "relaxed_in": "r²SCAN", "starting_structure": "a calculated one from the Alexandria database"}, "values": {"sites": null}, "ground_state": {"method": "r²SCAN", "program": "dft", "energy_above_hull_meV_per_atom": 6, "magnetic_order": "none"}, "notes_on_the_results": {"notes": ["The gradients are for atoms at rest. Vzz is the tensor's principal value of largest size, in 10²¹ V/m², and η its asymmetry. C_Q is the size of eQVzz/h, for ¹³⁹La, which has spin 7/2 and Q = +206 mb (Stone, IAEA, INDC(NDS)-0833, 2021). A site's number counts its element's sites in the structure's order. None is given as a value, since a gradient at La didn't settle.", "The gradient at La didn't settle, since its Vzz of about −0.63 changes by 0.17 on a coarser mesh of k-points.", "Vzz at other sites: Hf −2.92, Pd1 −8.35, Pd2 −12.9, Pd3 −13.5, Pd4 −11.5.", "At another element's site that isn't called unsure, a coarser mesh of k-points may change the gradient by up to a quarter, or by 0.04 × 10²¹ V/m² where it is small."]}, "run_times": {"this_property": ["r²SCAN single point with electric field gradients (12 atoms, 968 k-points): 16 s on 16 vCPUs (AMD EPYC).", "r²SCAN single point with electric field gradients (12 atoms, 432 k-points): 25 s on 4 vCPUs (AMD EPYC).", "Together these used 5.9 vCPU-minutes."]}}